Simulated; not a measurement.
{"formula": "CdIn4As4S", "space_group": "R3m", "property": "point defect", "of": {"defect": "S vacancy"}, "method": {"name": "HSE06 supercell at one k-point, with the atoms held where r²SCAN+rVV10 left them after a search in PBEsol, and corrected for its size", "program": "VASP 6.6.1, with our DFT code for the band gap and the permittivities, our DFT code for the step to the valence-band top, and pydefect 0.10.1 for the correction", "known_error": "Seven anion vacancies' levels were 0.5 eV from measured ones on average. Any check of this hybrid's levels against measurement, here or in the notes, used r²SCAN's step from the supercell's highest filled level to the valence-band top. None was repeated with the hybrid's own step, which is used here. That step is calculated in our DFT code, and is taken to be the same in VASP."}, "notes": ["Charges from +2 to 0 were calculated, in a supercell of 70 atoms whose images lie 11.3 Å apart. There, at one mean-value k-point, away from Γ, VASP relaxed seven defect structures with PBEsol, and then, with r²SCAN+rVV10, the best at each charge that the defect held. A relaxation stops, often at its first step in the second functional, once it is predicted to gain under 4 meV more in the first or 8 meV in the second, and that gain is counted. One that runs out of steps may have up to 50 meV left. The size correction (after Kumagai and Oba) uses a static permittivity of 12.6 to 12.9 by axis, from our DFT code's perturbation theory with r²SCAN. That functional gives this crystal a direct gap of only 0.19 eV, so the permittivity is a rough one, from a coarse k-mesh that avoids the points of high symmetry."], "caution": "Some of these results are doubtful; see the notes after them.", "values": {"host_band_gap_eV": 0.47, "stable_charges": [2, 0], "further_charges_may_be_stable": true, "transition_levels": [{"charges": "+2/0", "above_valence_band_eV": 0.14, "below_conduction_band_eV": 0.33}]}, "structure": {"cell": {"a": 4.275, "c": 52.262}, "sites": [["Cd", "3a", 0, 0, 0], ["In", "3a", 0, 0, 0.1996], ["In", "3a", 0, 0, 0.3983], ["In", "3a", 0, 0, 0.6003], ["In", "3a", 0, 0, 0.7988], ["As", "3a", 0, 0, 0.1489], ["As", "3a", 0, 0, 0.5496], ["As", "3a", 0, 0, 0.7481], ["As", "3a", 0, 0, 0.9504], ["S", "3a", 0, 0, 0.3504]], "relaxed_in": "r²SCAN+rVV10", "starting_structure": "a calculated one from the Materials Project"}, "ground_state": {"method": "r²SCAN+rVV10", "program": "our DFT code", "energy_above_hull_meV_per_atom": 13, "magnetic_order": "none"}, "notes_on_the_results": {"notes": ["VASP then ran HSE06 on three of the defect's structures and on the perfect cell, with the atoms held. Those are the states that were stable in r²SCAN or might become so, and the hybrid hasn't tested any other charge. The valence-band top is the perfect cell's highest level, moved by HSE06's own step from its k-point to the true top, and the gap of 0.5 eV is HSE06's by our DFT code. The step from the perfect cell's highest filled level to the valence-band top is 0.24 eV, by two HSE06 runs in our DFT code on r²SCAN+rVV10's structures: the perfect supercell at its one k-point, and the crystal's own cell on a k-mesh. Having only one k-point shifts that level, usually downwards through the exact exchange, and counting the step from it cancels that error.", "As the Fermi level rises through the gap, the defect's charge goes from +2 to 0. (+2/0) lies 0.14 eV above the valence-band top and 0.33 eV below the conduction-band bottom. It takes more than one electron at once (negative U), and there the charge +1 lies 0.21 eV higher. No negative state was found to be stable in the gap.", "Counting from the valence-band top, the study from r²SCAN+rVV10's energies, in the same gap, has no level in the gap.", "At a charge of +2, its nearest In (at first 2.51 Å away) moves about 0.5 Å outwards, and its 3 nearest Cd (at first 2.62 Å away) move about 0.7 Å outwards. At a charge of 0, its nearest In (at first 2.51 Å away) moves about 0.75 Å inwards, and its 3 nearest Cd (at first 2.62 Å away) move by up to 0.5 Å outwards and 0.4 Å inwards.", "No run was made at a negative charge, since the search stops where PBEsol shows no level of the defect's own for more electrons, so such a state isn't ruled out. That near the valence-band top, and at so high a charge, (+2/0) may not lie in the gap at all, given the error of the correction for the cell's size. Not every starting structure settled in the search for a distortion that traps an electron at a charge of +2, so a lower state at a charge of +1 may have been missed.", "The remaining notes are on the crystal's structure and ground state.", "In r²SCAN+rVV10, a gap as narrow as this crystal's is often half the real one, or less."]}, "run_times": {"this_property": ["Our DFT code, r²SCAN single point, 2 runs (10 atoms): 8 s (49 k-points) and 16 s (169 k-points) on 4 vCPUs (AMD EPYC).", "Our DFT code, r²SCAN single point with band energies, 4 runs (10 atoms, 100 k-points): from 12 s (bands at 8 k-points) to 32 s (bands at 55 k-points) on 4 vCPUs, summing to 70 s.", "Our DFT code, HSE06 single point (10 atoms, 64 k-points): 59 s on 16 vCPUs (AMD EPYC).", "Our DFT code, HSE06 single point with band energies (10 atoms, 64 k-points, bands at 3 k-points): 1.8 min on 16 vCPUs (AMD EPYC).", "Our DFT code, r²SCAN DFPT permittivity and Born charges with their ground state (10 atoms, 25 k-points): 3.0 min on 4 vCPUs (AMD EPYC 9R45).", "Our DFT code, r²SCAN DFPT Γ-point phonons with their ground state (10 atoms, 25 k-points): 42 min on 4 vCPUs (Intel Xeon 6975P-C).", "pydefect, finite-size charge corrections, 11 runs: 2 to 5 s each on 4 vCPUs (AMD EPYC), summing to 28 s.", "Our DFT code, HSE06 single point of the perfect supercell for the step to the valence-band top (70 atoms, 1 k-point): 60 s on 16 vCPUs (Intel Xeon).", "Our DFT code, HSE06 single point with band edges for the step to the valence-band top (10 atoms, 98 k-points): 51 s on 16 vCPUs (Intel Xeon).", "Its runs, timed or not, include those on the perfect crystal, and the semilocal search for the defect's structures."]}}